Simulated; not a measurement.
{"fragment": "AlHCl2", "formula": "AlHCl2", "face": "Al₃Ta(110)", "about": "Part of a network of reactions for the thermal atomic layer deposition of Al3Ta on itself. The slab was cut from the crystal at rev-vdW-DF2's lattice (a = 3.846, c = 8.550 Å), and is 8.1 Å thick, with its lowest 57% of atoms held and Al outermost. In rev-vdW-DF2 it had the lowest surface energy of 23 endings of 9 low-index faces that aren't polar, each in its smallest cell, at chemical potentials midway between those of the film's equilibria with its two neighbouring solids. In rev-vdW-DF2's tests of this slab with Cl, CO and an adatom, a finer k-mesh than the energies' moved an energy of adsorption by up to 0.01 eV (0.7%), a wider cell (where the site was the same) by 0.01 eV (0.6%), and more held layers by 0.04 eV (2.3%), where the percentages are of those energies' mean size.", "method": "Plane-wave PAW DFT. rev-vdW-DF2 made the structures and vibrations, from starts that learned potentials proposed, and r²SCAN+rVV10, optB88-vdW and RPBE are single points on those structures. optB88-vdW is close kin to rev-vdW-DF2, so their agreement shows little, and RPBE has no dispersion, so it binds large fragments too weakly. A star marks what is adsorbed. Each fragment is alone in its cell on a clean face, where a film that grows is crowded and rough. Energies are electronic, with no zero-point energy unless they say so. The slab is Al66Ta18, with its lowest 48 atoms held, in a cell of 1.40 nm² by 25 Å, with a dipole correction. Its k-mesh is 2×2 shifted for structures and 3×3 for energies, which are extrapolated from a Gaussian smearing of 0.2 eV. Each energy had a search for lower electronic states. rev-vdW-DF2's also tested for a magnet, and the other methods have spin only where it found one. Free molecules and solids were relaxed in rev-vdW-DF2 too, in cells and meshes of their own, and each method has one cutoff for them and the slab. Atoms count as bonded within 1.22 times the sum of their covalent radii plus 0.1 Å, and hollows of different stacking aren't told apart. Wavenumbers are with the slab held still, so by the reduced mass the stretch of a bond to one of its atoms is too low, by up to about half where that atom is much the lighter.", "search": "The learned potential PET-MAD relaxed 112 starts, which were made by docking it at random sites. It then tried 64 changes to the lowest. Another learned potential relaxed 144 more starts. DFT relaxed 4 of the proposed structures.", "known_errors": ["Against 9 binding energies of H, O and small molecules on Ru, Rh and Ir, derived from measurements, the mean absolute error was 0.33 eV (29% of the mean size) in rev-vdW-DF2, 0.49 (43%) in r²SCAN+rVV10, 0.33 (29%) in optB88-vdW and 0.29 (25%) in RPBE. In rev-vdW-DF2, all of them were too strong. RPBE's error is mostly that of NH₃ and two alkanes, which it binds too weakly or not at all. In rev-vdW-DF2, 7 differences between them of over 0.2 eV (0.61 on average) were 25% off, and 100% had the right sign. So rev-vdW-DF2 missed our pass mark (0.2 eV and 25%, with differences under 50% off and 85% right in sign). Trends between faces are barely tested. No measured case had a halogen, a precursor or a large ligand, or was on Mo or a compound.", "In all 26 whole reactions that were checked against tabulated enthalpies (of metal halides, carbonyls and RuO₄), all four methods put the way from the gaseous precursor to the film too far uphill, by a mean 1.6 to 1.9 eV a molecule (47% to 57% of the mean size). Their spread doesn't show this error, and how it's shared among the steps is unknown.", "A random 75 early fragments were searched again, about three times as hard and from another seed. In rev-vdW-DF2 that found a state over 0.1 eV lower (3% of a mean formation energy) in 6 of them, by at most 0.8 eV. The larger ones among them had had about 50 to 65 starts on PET-MAD, where later ones have 112."], "first_starts_that_became_something_else_on_PET-MAD": {"AlCl2* + H*": 4, "AlHCl* + Cl*": 4}, "adsorption_energy_eV": {"reaction": "AlHCl2(g) → AlHCl2*", "rev-vdW-DF2": -2.19, "r²SCAN+rVV10": -2.39, "optB88-vdW": -2.14, "RPBE": -1.5, "range": "0.89 eV, 43% of their mean size (0.25 eV without RPBE)", "signs": "agree"}, "formation_energy_eV": {"reaction": "Al(solid) + 2 HCl(g) → AlHCl2* + 0.5 H2(g)", "rev-vdW-DF2": -3.85, "r²SCAN+rVV10": -4.07, "optB88-vdW": -4.05, "RPBE": -3.12, "range": "0.95 eV, 25% of their mean size (0.22 eV without RPBE)", "signs": "agree"}, "desorption": {"about": "Whole, by detailed balance with an ideal gas, assuming that every collision sticks with no barrier, on 15 sites a nm². It may react sooner. The adsorbate's atoms vibrate harmonically on a rigid slab, with imaginary modes and those under 50 cm⁻¹ raised to that, which understates the entropy of what is loosely bound.", "°C": [200, 300, 400], "rev-vdW-DF2_zero_point_change_on_adsorbing_eV": 0.03, "free_energy_of_adsorption_at_10_Pa_eV": {"rev-vdW-DF2": [-0.88, -0.61, -0.36], "r²SCAN+rVV10": [-1.08, -0.82, -0.56], "optB88-vdW": [-0.83, -0.57, -0.31], "RPBE": [-0.18, 0.08, 0.33]}, "log10_rate_constant_per_s": {"rev-vdW-DF2": [-5.4, -1.5, 1.2], "r²SCAN+rVV10": [-7.6, -3.3, -0.4], "optB88-vdW": [-4.9, -1.1, 1.5], "RPBE": [1.9, 4.5, 6.3], "range": [9.5, 7.8, 6.7], "range_without_RPBE": [2.7, 2.2, 1.9]}}, "in_rev-vdW-DF2": {"bonded": "Al to 3 Al and 1 Ta; Cl to 1 Al (×2); H to 1 Al", "bonds_to_the_slab_Å": {"Al1–Al(s)": [2.62, 2.86, 2.96], "Al1–Ta(s)": [2.68], "Cl2–Al(s)": [2.63], "Cl3–Al(s)": [2.63], "H4–Al(s)": [1.76]}, "own_bonds_Å": {"Al1–Cl2": 2.25, "Al1–Cl3": 2.24, "Al1–H4": 1.77}, "bader_charge_e": -0.97, "bader_charges_e": {"Al1": 1.56, "Cl2": -0.85, "Cl3": -0.85, "H4": -0.84}, "work_function_eV": {"clean": 4.01, "with_it": 4.34}, "d_band_centre_of_the_bonded_atoms_when_clean_eV": 0.47, "largest_move_of_a_slab_atom_Å": 0.13, "wavenumbers_cm-1": "49 68 83 115 130 193 226 382 416 622 1175 1271", "poses_and_their_eV_above_it_on_the_structures_mesh": [["Al to 3 Al and 1 Ta; Cl to 1 Al (×2); H to 1 Al", 0.0], ["Al to 4 Al and 1 Ta; Cl to 1 Al (×2)", 0.12]], "structure_Å": "Al1 0.00 0.00 1.40; Cl2 1.66 -1.00 2.53; Cl3 -0.93 1.66 2.58; H4 -1.10 -1.35 1.75; Ta(s) 0.28 0.25 -1.26; Al(s) 1.68 -1.88 0.05; Al(s) -1.12 2.40 0.06; Al(s) -1.17 -1.94 0.09"}, "run_times": ["a search for a fragment's poses with the learned potential PET-MAD (88 atoms): 530 s on 16 vCPUs (Intel Xeon).", "relaxations with a learned potential, and not DFT (88 atoms): 13 s on one shared H100.", "rev-vdW-DF2 relaxation of a slab, 5 runs (84 to 88 atoms): 35 to 219 s each on 16 vCPUs (AMD EPYC, Intel Xeon).", "rev-vdW-DF2 single point on a slab, with a search for lower electronic states, 3 runs (84 to 88 atoms): 18 to 308 s each on 16 vCPUs (AMD EPYC, Intel Xeon).", "r²SCAN+rVV10 single point on a slab, with a search for lower electronic states, 2 runs (84 to 88 atoms): 126 to 458 s each on 16 vCPUs (AMD EPYC, Intel Xeon).", "optB88-vdW single point on a slab, with a search for lower electronic states, 2 runs (84 to 88 atoms): 29 to 184 s each on 16 vCPUs (AMD EPYC, Intel Xeon).", "RPBE single point on a slab, with a search for lower electronic states, 2 runs (84 to 88 atoms): 28 to 130 s each on 16 vCPUs (AMD EPYC, Intel Xeon).", "rev-vdW-DF2 force constants of an adsorbate by finite differences in the DFT code (88 atoms): 1,087 s on 16 vCPUs (Intel Xeon)."]}